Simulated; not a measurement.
{"formula": "SnS2", "space_group": "P-3m1", "property": "the optical frequencies, with the atoms that move in each", "method": {"name": "lattice dynamics at Γ, starting from the crystal as relaxed in optB88-vdW", "program": "VASP 6.6.1", "run_in": "optB88-vdW", "as_run": ["VASP calculated the vibrations at Γ from displacements in optB88-vdW, for the relaxed crystal."], "in_general": "The harmonic frequencies at the zone centre of the primitive cell are calculated in the ground state's own method and magnetic order, for a metal or an insulator. They leave out the longitudinal shift, anharmonicity and the rest of the zone, so they can't show that a crystal is stable. Against 15 or more crystals' measurements, r²SCAN's and HSE06's highest frequency was typically 2 or 3% off, more if soft. Our DFT code gives the force constants, or VASP the forces on displaced atoms, from which our own scripts take them. The scripts impose the crystal's symmetry and the acoustic sum rule, and find the modes."}, "notes": ["VASP calculated the vibrations at Γ from displacements in optB88-vdW, for the relaxed crystal."], "structure": {"cell": {"a": 3.71, "c": 5.908}, "sites": [["Sn", "1a", 0, 0, 0], ["S", "2d", "1/3", "2/3", 0.2512]], "relaxed_in": "optB88-vdW", "starting_structure": "a measured one from the Crystallography Open Database"}, "values": {"lowest_optical_vibration_at_Γ_in_cm⁻¹": 191, "highest_vibration_at_Γ_without_the_longitudinal_shift_in_cm⁻¹": 323}, "notes_on_the_results": {"notes": ["Optical vibrations at Γ in cm⁻¹, each with the element that has the largest share of its kinetic energy: 191 (×2, 65% S), 200 (×2, 100% S), 296 (100% S), 323 (65% S). In a polar crystal these are the transverse frequencies.", "Each element's frequency in cm⁻¹, if one of its atoms moved in every primitive cell, all in step, with the other atoms held, as a root mean square over sites and directions: Sn 144 and S 217. That leaves out the forces between an atom and its own copies, the nearest 3.7 Å away, so an atom that moved alone could be far faster. The root mean square of all the frequencies at Γ, with the three acoustic ones as zero, is 196 cm⁻¹."]}, "run_times": {"this_calculation": ["VASP, optB88-vdW forces in one displaced cell for Γ phonons, 3 runs (3 atoms, 450 k-points): 48 to 61 s each on 16 vCPUs (AMD EPYC), summing to 2.6 min."]}}